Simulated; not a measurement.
{"formula": "CsLiBi2Se4", "space_group": "Cmcm", "property": "electric field gradients and quadrupole couplings", "method": {"name": "r²SCAN+rVV10", "program": "dft", "known_error": "In our tests on 74 crystals, 83 quadrupole couplings of various elements lay typically 10% from the measured ones, and within 25% four times in five, though small ones can be far off."}, "notes": ["The gradients are for atoms at rest. Vzz is the tensor's principal value of largest size. A coupling is the size of eQVzz/h, for the isotope's tabulated quadrupole moment Q (Stone, IAEA, INDC(NDS)-0833, 2021, and for Bi arXiv:2503.19488). A site's number counts its element's sites in the structure's order. The gradients are calculated with harder PAW data than usual, which can change the gradients at elements other than Bi by about a tenth.", "Spin–orbit coupling is left out, which can move the gradients at and beside Bi. In our tests it moved some heavy elements' by next to nothing, and Bi's in Bi₂Se₃ by over half.", "The remaining notes are on the crystal's structure and ground state.", "The ground state's two gaps alone don't show whether spin–orbit coupling has inverted the bands.", "Without spin–orbit coupling, the gap in r²SCAN+rVV10 of a compound of Pb, Bi or Po can be far wider than the real one, as it is in PbTe and Bi₂Te₃.", "With spin–orbit coupling a gap in r²SCAN+rVV10 is usually too narrow, unless the bands are inverted, so it needn't be nearer the real one than the gap without."], "values": {"sites": {"Cs": {"Vzz_1e21_V_per_m2": -4.12, "asymmetry": 0.4, "isotope": "133Cs", "quadrupole_coupling_size_MHz": 0.342, "highest_NQR_line_MHz": 0.072}, "Li": {"Vzz_1e21_V_per_m2": -0.095, "asymmetry": 0.41, "isotope": "7Li", "quadrupole_coupling_size_MHz": 0.091, "highest_NQR_line_MHz": 0.047}, "Bi": {"Vzz_1e21_V_per_m2": 2.87, "asymmetry": 0.33, "Vzz_axis": "towards a neighbouring Se", "isotope": "209Bi", "quadrupole_coupling_size_MHz": 29.2, "highest_NQR_line_MHz": 4.83}, "Se1": {"Vzz_1e21_V_per_m2": -23.2, "asymmetry": 0.06}, "Se2": {"Vzz_1e21_V_per_m2": 28.5, "asymmetry": 0.12}, "Se3": {"Vzz_1e21_V_per_m2": -8.86, "asymmetry": 0.12}}}, "structure": {"cell": {"a": 4.267, "b": 14.63, "c": 14.972}, "sites": [["Cs", "4c", 0, 0.1061, 0.25], ["Li", "4c", 0, 0.8332, 0.25], ["Bi", "8f", 0, 0.3661, 0.0612], ["Se", "4a", 0, 0, 0], ["Se", "4c", 0, 0.4179, 0.25], ["Se", "8f", 0, 0.2602, 0.6063]], "relaxed_in": "r²SCAN+rVV10", "starting_structure": "a calculated one from the Alexandria database"}, "ground_state": {"method": "r²SCAN+rVV10", "program": "dft", "energy_above_hull_meV_per_atom": 21, "magnetic_order": "none"}, "notes_on_the_results": {"notes": ["By Löwdin's projections, Bi's p orbital along the axis of Vzz holds 0.74 electrons, and the two across it 0.76 each on average. These counts move charge from anions to cations, so they compare only between sites with like neighbours, and to about 0.03 electron. In our tests an imbalance of under 0.2 electron followed the gradient poorly."]}, "run_times": {"this_property": ["r²SCAN+rVV10 single point with electric field gradients (16 atoms, 80 k-points, 800 eV cutoff): 2.4 min on 4 vCPUs (Intel Xeon).", "r²SCAN+rVV10 single point (16 atoms, 80 k-points): 73 s on 4 vCPUs (Intel Xeon).", "Together these used 15 vCPU-minutes."]}}